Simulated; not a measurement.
{"subject": "a clean grain boundary", "material": "Rh (fcc)", "boundary": "Σ39 (111) twist boundary", "method": "Plane-wave PAW DFT in our DFT code, at 0 K, without vibrations or spin–orbit coupling. The cell is a periodic bicrystal of 169 atoms, with two equivalent boundaries about 14 Å apart. r²SCAN relaxed its atoms (to 0.01 eV/Å, from a shaken start in place of the program's test for saddles) and its third vector, with the other two held at r²SCAN's bulk lattice. The boundary's energy is the bicrystal's excess over the perfect crystal, on the same k-points in the plane. The work of separation is the energy to part one boundary into two faces in the same repeat, so it has no plastic work and no larger reconstruction. The faces are as the cut leaves them, and may keep part of the boundary. r²SCAN relaxed the faces on a coarser mesh, and their energy is on the bicrystal's. The values in PBEsol and RPBE are single points on r²SCAN's structures, scaled evenly to each method's own bulk volume. The bicrystal's mesh has 50 k-points, a Gaussian smearing of 0.15 eV is extrapolated to none, and the smooth cutoff's middle is 450 eV in r²SCAN, 450 eV in PBEsol and 450 eV in RPBE. The search for lower electronic states was on for these energies.", "search": "Potentials only proposed the structures. 1,819 trials, many with annealing, varied the grains' slide and the boundary's number of atoms, in one coincidence cell alone. Most ran on the learned potential NEP89, and the learned potential PET-MAD ranked the best. The first two searches, which were independent, ended on the same energy. r²SCAN relaxed 4 candidates, and this is the lowest that ended soundly, or the simplest within 0.003 J/m² plus 0.7% of it. The cut is the weakest that the potential found among 113 flat and wavy ones.", "lab_check": "This sort missed its lab check, of clean boundaries in metals. The median of three of our higher-energy boundaries stood for a polycrystal. The energies were measured hot, and ours are at 0 K. Works of separation are unchecked.", "our_tests": "These are of samples from all our crystals. Of 62 boundaries searched again, about three times as long and from other seeds, 4 fell by 3 to 5% in energy and no other by over 1%. In 30, grains 1.7 times as thick changed the energy by 1.3% on average (at most 6.5%), and the excess volume by 0.03 Å (10% of its mean). Relaxing 13 again, with no symmetry and the program's own tolerances and test for saddles, left 12 within 0.5%, while one grain of the other transformed. On six, VASP's r²SCAN was within 3% of our DFT code's in the work of separation, and in the energy within 4%, or 0.003 J/m² for a twin of 0.02.", "geometry": {"disorientation_deg": 32.2, "lower_grain's_directions": {"x": "[7-5-2]", "y": "[13-4]"}, "r²SCAN_lattice_constants_A": [3.801, 3.801, 3.801], "in_series": ["twist on (111), at 32.2° (the twist angle)"]}, "boundary_energy_J_m2": {"r²SCAN": 0.673, "PBEsol": 0.728, "RPBE": 0.6}, "work_of_separation_J_m2": {"r²SCAN": 3.86, "PBEsol": 4.18, "RPBE": 3.06}, "agreement": "The methods agree on the sign of the boundary's energy, and span 19% of r²SCAN's value. The methods agree on the sign of the work of separation, and span 29% of r²SCAN's value.", "r²SCAN_plain_faces": {"about": "r²SCAN relaxed the perfect crystal's slab, 14 Å thick or more and in its smallest repeat, at the flat cut on this plane that the potential found weakest. Where the grains' planes differ, it's the mean of their two slabs. The work to those faces is the work of that cleaving less the boundary's energy.", "work_of_cleaving_the_perfect_crystal_J_m2": 4.51, "work_of_separation_to_those_faces_J_m2": 3.83}, "r²SCAN_form": {"about": "A bond joins atoms within 3.24 Å. An atom is disturbed if its nearest shells, of twelve or more atoms, lie, as a root mean square, over a tenth of the shortest bond from their places in either grain. A hole's radius is the distance from its middle to the nearest nucleus. Counts are for one boundary.", "excess_volume_A3_per_A2": 0.11, "repeat_in_coincidence_cells": 1, "repeat's_area_A2": 81.3, "the_boundary's_plane_is": "no mirror or glide plane", "disturbed_atoms_per_nm2": 32.0, "net_bonds_missing_per_nm2": 11.1, "bonds_cut_in_separation_per_nm2": 36.9, "shortest_distances_A": {"bicrystal": {"Rh–Rh": 2.47}, "bulk": {"Rh–Rh": 2.69}}, "roomiest_hole's_radius_A": {"bicrystal": 1.96, "bulk": 1.9}}, "r²SCAN_sites": {"about": "The 10 most disturbed of the boundary's unlike sites, and then the bulk's.", "columns": ["element", "height_over_the_boundary_A", "in_each_repeat", "bonds", "shortest_bond_A", "mean_bond_A", "voronoi_volume_A3", "bader_charge_e"], "rows": [["Rh", -1.19, 3, 10, 2.47, 2.65, 14.2, 0.01], ["Rh", 1.21, 3, 12, 2.54, 2.73, 14.2, -0.01], ["Rh", 1.24, 3, 10, 2.47, 2.65, 14.2, 0.01], ["Rh", -1.16, 3, 11, 2.59, 2.67, 13.9, -0.01], ["Rh", 1.21, 3, 11, 2.59, 2.67, 13.9, -0.01], ["Rh", -1.15, 3, 12, 2.54, 2.73, 14.1, -0.01], ["Rh", -1.09, 3, 12, 2.6, 2.72, 14.1, -0.03], ["Rh", 1.08, 1, 12, 2.69, 2.72, 14.2, -0.04], ["Rh", 1.14, 3, 12, 2.59, 2.72, 14.1, -0.02], ["Rh", -1.03, 1, 12, 2.69, 2.72, 14.2, -0.04], ["Rh", "bulk", null, 12, 2.69, 2.69, 13.7, 0.0]]}, "r²SCAN_other_forms": [{"repeat_in_coincidence_cells": 1, "boundary_energy_J_m2": 0.799, "excess_volume_A3_per_A2": 0.11}], "r²SCAN_structure": {"about": "The relaxed bicrystal, in Cartesian Å. One boundary lies at z = 14.37, and the other at about -1.", "cell": [[8.392, 4.845, 0.0], [-8.392, 4.845, 0.0], [-3.197, -3.36, 28.746]], "atoms": ["Rh -5.78 4.10 0.04", "Rh -1.95 7.79 0.04", "Rh -0.66 2.64 0.05", "Rh -3.86 6.00 0.11", "Rh -1.27 5.18 0.11", "Rh -3.27 3.35 0.11", "Rh 3.86 3.75 0.11", "Rh 3.22 6.31 0.11", "Rh 1.32 4.48 0.11", "Rh 5.81 5.59 0.14", "Rh 1.94 1.86 0.14", "Rh 0.64 7.08 0.15", "Rh 6.90 4.46 2.25", "Rh 0.42 1.49 2.25", "Rh 1.08 8.59 2.25", "Rh -5.37 5.58 2.27", "Rh -2.15 2.24 2.27", "Rh -0.87 6.71 2.27", "Rh -2.80 4.84 2.27", "Rh 2.36 3.34 2.29", "Rh 4.31 5.22 2.29", "Rh 1.72 5.97 2.29", "Rh -3.44 7.46 2.29", "Rh -4.74 2.98 2.29", "Rh -0.21 4.09 2.29", "Rh -6.89 5.22 4.46", "Rh -1.07 1.12 4.46", "Rh -0.43 8.20 4.46", "Rh 2.80 4.84 4.46", "Rh 3.44 2.23 4.47", "Rh -3.66 1.86 4.47", "Rh 0.22 5.59 4.47", "Rh 5.38 4.10 4.47", "Rh -2.37 6.33 4.47", "Rh 0.86 2.98 4.47", "Rh 2.15 7.46 4.47", "Rh -4.30 4.47 4.47", "Rh -1.72 3.73 4.47", "Rh 3.23 6.34 6.66", "Rh 1.29 4.47 6.66", "Rh 3.88 3.73 6.66", "Rh -1.93 7.83 6.66", "Rh -0.65 2.61 6.66", "Rh 0.65 7.08 6.66", "Rh 0.00 0.00 6.66", "Rh -5.81 4.10 6.66", "Rh -2.58 0.74 6.66", "Rh 1.93 1.86 6.66", "Rh -3.23 3.35 6.67", "Rh -1.29 5.22 6.67", "Rh -3.88 5.96 6.67", "Rh 2.37 3.36 8.85", "Rh 4.30 5.22 8.85", "Rh 1.72 5.96 8.85", "Rh -0.86 6.71 8.85", "Rh -5.38 5.59 8.85", "Rh -2.15 2.23 8.85", "Rh -4.74 2.98 8.86", "Rh -0.22 4.10 8.86", "Rh 4.95 2.61 8.86", "Rh -2.80 4.84 8.86", "Rh -1.50 -0.37 8.87", "Rh -7.32 3.73 8.87", "Rh 0.43 1.49 8.87", "Rh 0.21 5.60 11.03", "Rh -3.65 1.87 11.04", "Rh 3.44 2.23 11.04", "Rh -1.72 3.72 11.04", "Rh -2.36 6.34 11.04", "Rh -4.31 4.47 11.04", "Rh 2.80 4.84 11.05", "Rh -6.24 2.60 11.06", "Rh 0.87 2.98 11.06", "Rh 5.37 4.11 11.06", "Rh -8.81 3.36 11.07", "Rh 1.50 0.38 11.07", "Rh -1.08 1.10 11.07", "Rh -0.64 2.61 13.18", "Rh -1.94 7.83 13.18", "Rh -5.81 4.10 13.18", "Rh -1.32 5.21 13.21", "Rh -3.86 5.94 13.21", "Rh -3.22 3.38 13.21", "Rh -5.12 1.50 13.21", "Rh 1.27 4.50 13.22", "Rh 3.86 3.69 13.22", "Rh -7.73 2.21 13.28", "Rh 1.95 1.89 13.28", "Rh -2.62 0.74 13.29", "Rh 0.00 0.00 13.34", "Rh -2.78 4.84 15.45", "Rh -0.17 5.59 15.51", "Rh -3.44 2.21 15.51", "Rh 3.66 1.88 15.52", "Rh 1.75 3.68 15.57", "Rh -4.04 -0.34 15.58", "Rh -6.05 1.50 15.58", "Rh -1.47 0.36 15.58", "Rh 1.07 1.10 15.58", "Rh -7.95 3.38 15.58", "Rh -0.84 2.98 15.61", "Rh -2.14 7.45 15.61", "Rh -5.36 4.09 15.61", "Rh -1.28 4.48 17.73", "Rh -3.22 6.32 17.73", "Rh -3.84 3.72 17.73", "Rh 3.26 3.36 17.74", "Rh 1.30 5.20 17.74", "Rh -4.52 1.12 17.74", "Rh -1.93 1.86 17.74", "Rh 2.60 0.75 17.74", "Rh -9.02 2.23 17.75", "Rh 0.66 2.60 17.75", "Rh -2.56 -0.75 17.75", "Rh -6.44 2.98 17.75", "Rh 0.02 0.00 17.78", "Rh -2.35 3.35 19.93", "Rh 2.17 2.24 19.93", "Rh -1.71 5.96 19.93", "Rh 4.75 2.98 19.93", "Rh -3.00 0.74 19.93", "Rh 0.23 4.10 19.93", "Rh -4.29 5.21 19.93", "Rh -7.51 1.86 19.94", "Rh -4.93 2.60 19.94", "Rh -5.58 0.00 19.95", "Rh -1.06 -1.13 19.95", "Rh -0.42 1.49 19.95", "Rh -6.86 4.47 19.95", "Rh 3.67 1.86 22.12", "Rh -2.78 4.84 22.13", "Rh -6.01 1.49 22.13", "Rh -2.13 -2.23 22.13", "Rh 1.73 3.72 22.13", "Rh -4.07 -0.37 22.13", "Rh -7.94 3.35 22.14", "Rh -0.20 5.59 22.14", "Rh -3.42 2.23 22.14", "Rh 1.09 1.12 22.14", "Rh -0.85 2.98 22.14", "Rh -1.49 0.37 22.14", "Rh -5.37 4.09 22.14", "Rh -3.21 6.33 24.29", "Rh 3.24 3.35 24.32", "Rh -9.03 2.24 24.32", "Rh -3.85 3.73 24.32", "Rh -2.57 -0.74 24.33", "Rh -1.27 4.47 24.33", "Rh 2.59 0.74 24.33", "Rh -7.07 0.36 24.33", "Rh -6.45 2.97 24.33", "Rh -4.50 1.13 24.33", "Rh 0.65 2.61 24.34", "Rh 0.02 0.01 24.34", "Rh -1.91 1.85 24.34", "Rh -1.06 -1.12 26.46", "Rh 2.17 2.24 26.46", "Rh -2.35 3.35 26.46", "Rh -4.27 5.23 26.49", "Rh -3.64 -1.89 26.49", "Rh -10.12 1.13 26.49", "Rh -5.53 -0.01 26.49", "Rh -7.54 1.83 26.49", "Rh -4.95 2.65 26.50", "Rh 1.54 -0.40 26.56", "Rh 0.24 4.12 26.56", "Rh -3.02 0.74 26.56", "Rh -0.41 1.49 26.62", "Rh -3.20 6.33 28.73"]}, "notes_on_the_results": {"doubts": ["In r²SCAN the cleaved cell is spin-polarised."]}, "run_times": ["search for the boundary's low forms, on the learned potential NEP89 (in LAMMPS) and the learned potential PET-MAD, 2 runs: 517 to 552 s each on 16 vCPUs (AMD EPYC).", "r²SCAN relaxation of the bulk, in our DFT code (1 atoms): 15 s on 16 vCPUs (AMD EPYC).", "r²SCAN relaxation of one form of the boundary, with single points of it and of the perfect crystal, in our DFT code, 4 runs (156 to 169 atoms): 568 to 2,191 s each on 32 vCPUs (AMD EPYC, Intel Xeon).", "r²SCAN single points of the bicrystal and the perfect crystal, in our DFT code, in which at least one calculation stopped for want of memory: 1,750 s on 32 vCPUs (AMD EPYC).", "r²SCAN single points of the bicrystal and the perfect crystal, in our DFT code, 2 runs (156 to 169 atoms): 169 to 172 s each on one H100.", "search for the weakest cut, on the learned potential PET-MAD (169 atoms): 133 s on 16 vCPUs (AMD EPYC).", "r²SCAN relaxation and single point of the cleaved cell, in our DFT code (169 atoms): 10,239 s on 32 vCPUs (Intel Xeon).", "PBEsol relaxation of the bulk, in our DFT code (1 atoms): 12 s on 16 vCPUs (AMD EPYC).", "PBEsol single points of the bicrystal and the perfect crystal, in our DFT code (169 atoms): 111 s on one H100.", "PBEsol single point of the cleaved cell, in our DFT code (169 atoms): 39 s on one H100.", "RPBE relaxation of the bulk, in our DFT code (1 atoms): 13 s on 16 vCPUs (AMD EPYC).", "RPBE single points of the bicrystal and the perfect crystal, in our DFT code (169 atoms): 67 s on one H100.", "RPBE single point of the cleaved cell, in our DFT code (169 atoms): 38 s on one H100.", "search for the perfect crystal's weakest flat cut, on the learned potential PET-MAD (7 atoms): 21 s on 8 vCPUs (AMD EPYC).", "r²SCAN relaxation and single point of the cleaved cell, in our DFT code (7 atoms): 218 s on 8 vCPUs (Intel Xeon)."]}